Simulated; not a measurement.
{"formula": "Sr2Bi2O5", "space_group": "Pnma", "property": "the gap, split-off energies, and Rashba and valley splittings of an insulator", "method": {"name": "a study of the band edges with spin–orbit coupling, starting from the crystal as relaxed in r²SCAN", "program": "dft", "settings": {"functional": "r2SCAN"}, "run_in": "r²SCAN with spin–orbit coupling", "as_run": ["The DFT code calculated the crystal again in r²SCAN with spin–orbit coupling, self-consistently and with no atom moved."], "in_general": "The DFT code finds the band edges self-consistently with spin–orbit coupling, on the ground state's structure. A Rashba or other linear coefficient is half the slope at which the spins' branches part, from where time reversal joins them. In r²SCAN, split-off energies lie typically 5% under the measurements in Carrier and Wei (arXiv:cond-mat/0403409). One giant Rashba splitting matches Sakano's photoemission (arXiv:1205.3005). The gaps are too narrow. The DFT code gives the levels and spins. Our own scripts take their differences and slopes, and take the crystal field out of a split-off energy by Hopfield's model.", "caveats": ["It has also been described in Cmcm. This is the ordered structure in its subgroup Pnma."]}, "notes": ["The DFT code calculated the crystal again in r²SCAN with spin–orbit coupling, self-consistently and with no atom moved.", "The crystal has an inversion, which with time reversal keeps every level twofold, so no band's spins are split."], "structure": {"cell": {"a": 14.389, "b": 6.184, "c": 7.671}, "sites": [["Sr", "4c", 0.0533, 0.25, 0.1233], ["Sr", "4c", 0.0661, 0.25, 0.6267], ["Bi", "4c", 0.3089, 0.25, 0.3691], ["Bi", "4c", 0.3162, 0.25, 0.8837], ["O", "4c", 0.2582, 0.25, 0.6283], ["O", "8d", 0.0863, 0.5102, 0.3674], ["O", "8d", 0.0928, 0.511, 0.8821]], "relaxed_in": "r²SCAN", "starting_structure": "a calculated one from the Materials Project"}, "values": {"band_gap_with_spin–orbit_coupling_in_r²SCAN_in_eV": 2.62, "split-off_energy_of_the_valence_edge_in_r²SCAN_in_eV": null, "spin_splitting_at_the_valence_edge_in_r²SCAN_in_meV": 0, "linear_coefficient_of_the_valence_edge's_spin_splitting_in_r²SCAN_in_eV_Å": 0, "share_of_Rashba's_pattern_in_the_valence_edge's_spins_in_r²SCAN_in_%": 0, "share_of_the_valence_edge's_spins_on_one_axis_in_r²SCAN_in_%": null, "overall_share_of_the_valence_edge's_spins_on_one_axis_in_r²SCAN_in_%": null, "split-off_energy_of_the_conduction_edge_in_r²SCAN_in_eV": null, "spin_splitting_at_the_conduction_edge_in_r²SCAN_in_meV": 0, "linear_coefficient_of_the_conduction_edge's_spin_splitting_in_r²SCAN_in_eV_Å": 0, "share_of_Rashba's_pattern_in_the_conduction_edge's_spins_in_r²SCAN_in_%": 0, "share_of_the_conduction_edge's_spins_on_one_axis_in_r²SCAN_in_%": null, "overall_share_of_the_conduction_edge's_spins_on_one_axis_in_r²SCAN_in_%": null, "valley_splitting_of_the_valence_edge_in_r²SCAN_in_meV": 0}, "notes_on_the_results": {"notes": ["Band gap with the coupling: 2.62 eV, indirect, from Γ to a point near k = (0, 0.29, 0), against 2.67 eV without it. At the conduction edge's k-point the direct gap is only 71 meV wider. Here k is in the reciprocal axes of the conventional cell.", "Without the coupling, neither edge is a threefold level that lies clear of the other bands, so no split-off energy is given."]}, "run_times": {"this_calculation": ["r²SCAN+SOC single point with band energies (36 atoms, 18 k-points, with a search for the band edges over many further k-points): 74 s on 16 vCPUs (Intel Xeon)."]}}